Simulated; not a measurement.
{"material": "amorphous SiO₂/largely crystalline HfO₂ with an oxide layer of Ce, at 3.6×10¹⁴ cations/cm²", "family": "thinner and thicker dipole layers between amorphous silica and largely crystalline hafnia", "design": {"dopant": "Ce", "codopant": null, "share": 50, "cations": 4}, "added_cations_1e14_per_cm2": {"Ce": 3.63}, "method": "Learned potentials made this structure. NEP89 quenched the two films, and PET-MAD relaxed them, and then, with every mass set to 25 u, melted the middle of the stack at 5000 K, held it at 3200 K for 4.5 ps, cooled it to 1400 K in 9 ps and then to 100 K, and relaxed it. r²SCAN at 500 eV (PAW, Γ point, dipole correction) then relaxed it for up to 12 steps, towards 0.12 eV/Å. Atoms tagged 0 stayed where the potentials put them, and those tagged 2 moved as one body. The undoped stacks' and crystalline oxides' values were calculated beforehand in the DFT code, with the same PAW files. A threshold shift is the vacuum step of a blank, which is the same stack with a layer of HfO₂, less this stack's. The blank's layer has as many cations as this one. What HSE06 adds to the blank is taken from a blank with eight. No cell was tested for whether bonds still join the silica to the hafnia.", "check_against_measurements": "At this dose the method failed its check. With La, Al and Y, mean shifts from the blank were 0.165 V off, where predicting no shift gives 0.166, though the three came out in the measured order. From the stack with no layer, which wasn't the check's zero, they were 0.05 V off. The measured values were interpolated or scaled from other doses, and the other elements and quantities are unchecked at this one. No measured shift was compared for Ce.", "limits": "There is no silicon channel, gate metal or fixed charge, and the layer was put at the interface by hand. The potentials have no explicit long-range electrostatics. PET-MAD's energies favour large dipoles more than r²SCAN's do, so it probably exaggerates differences between layers. The slab's free faces can set its gap. The melt's height is fixed by an assumed volume for each oxide, which the added thickness mostly repeats.", "note": "This is one small glass. Its step scatters from glass to glass by 0.6 to 1.2 V, depending on the layer, so only the mean of many is a prediction. A state's shares are as the DFT code divides it among the atoms, and another division would give other shares.", "zero_of_the_shifts": "The blank only adds HfO₂ to HfO₂, which should shift nothing, yet its vacuum step lies 0.21 ± 0.05 V from that of the stack with no layer, for an unknown cause. So the zero of these shifts is unsure by about that much, and those from the blank were mostly more negative than the measured ones.", "threshold_shift_of_all_cells_V": {"mean": -0.343, "standard_error": 0.061, "cells": 125, "mean_from_the_stack_with_no_layer": -0.133}, "r2SCAN": {"vacuum_step_hafnia_less_silica_eV": -1.575, "slab_gap_eV": 1.722, "highest_filled_state_shares": {"Si": 0.02, "O": 0.93, "Hf": 0.01, "Ce": 0.04}, "lowest_empty_state_shares": {"Si": 0.0, "O": 0.04, "Hf": 0.0, "Ce": 0.95}, "threshold_shift_V": 0.909, "largest_force_left_eV_per_angstrom": 0.089, "dopants": {"Ce": {"effective_coordination_number": 4.93, "oxygen_bond_angstrom": 2.234, "share_of_its_oxygens_on_Si": 0.4, "share_of_its_oxygens_on_Hf": 0.75}}, "Si_O_Si_bridges": 42, "oxygens_on_one_Si": 12, "O_O_bonds": 0}, "structure_from_the_learned_potentials": {"cell_angstrom": [10.5, 10.5, 28.0], "elements": "Si O Si O O O O O O Si O O Si O O O Si O O O Si O O O Si O O O O O Si O Si Si Si Si Si Si O O O O O Si Si O O O Si O O Si O Si Si O O Si O Si O O O O Si O O O O O Si O O O O Hf O O O O Hf O O Hf O Hf Hf O O O O O Hf O Hf O Hf O Hf Hf Hf O Hf O Hf O Hf O Hf O O Hf O O Hf O Hf O O O O O O Hf Hf Hf Hf O O O O Hf O O O O O O O O O Hf O O O O Ce O Ce Ce O O O O O Ce", "tags": "110101100111101110000000111110101111000111001001001010011001101110010001122221121222121211112112111212122211222112112211121112211222222211112212111111111111", "positions_angstrom": [[9.914, 4.304, 13.401], [9.485, 9.116, 15.957], [9.562, 9.841, 6.53], [0.737, 7.355, 12.006], [8.583, 8.67, 5.922], [9.92, 1.792, 11.568], [1.932, 1.671, 11.802], [3.155, 3.699, 8.085], [9.185, 4.072, 5.825], [5.25, 7.466, 10.949], [2.971, 10.123, 10.389], [0.557, 9.844, 11.255], [7.862, 8.53, 9.702], [2.905, 9.26, 7.818], [5.689, 0.116, 11.61], [5.495, 3.593, 9.642], [2.94, 8.831, 9.382], [1.441, 1.63, 7.521], [7.373, 2.01, 6.005], [2.531, 6.176, 7.535], [7.741, 3.559, 6.456], [5.068, 5.57, 7.815], [2.299, 7.861, 5.594], [6.284, 1.317, 8.276], [1.99, 0.053, 11.618], [1.139, 3.003, 9.782], [9.39, 8.044, 10.043], [6.012, 5.91, 13.882], [6.272, 3.902, 17.652], [8.574, 0.166, 7.547], [9.261, 1.443, 13.0], [7.752, 3.458, 8.112], [7.143, 0.612, 11.147], [6.711, 2.662, 9.126], [4.747, 4.545, 10.736], [10.063, 0.057, 15.559], [7.122, 0.737, 7.02], [2.515, 6.272, 5.917], [0.587, 4.054, 7.54], [2.504, 10.07, 13.102], [1.137, 10.341, 15.939], [3.452, 5.231, 9.982], [2.121, 0.061, 5.617], [1.067, 1.28, 5.952], [7.364, 5.104, 14.259], [4.037, 5.784, 5.44], [10.129, 0.573, 5.617], [1.545, 8.042, 9.642], [3.575, 5.255, 8.369], [0.416, 9.106, 7.042], [9.262, 2.832, 13.867], [7.108, 8.424, 6.621], [5.585, 5.879, 11.044], [5.492, 5.781, 6.254], [1.964, 9.177, 6.492], [7.866, 0.718, 12.644], [7.856, 10.115, 10.079], [1.657, 3.068, 8.257], [7.347, 8.009, 8.18], [0.757, 2.682, 11.3], [6.768, 7.982, 10.75], [6.373, 9.893, 6.462], [4.273, 7.934, 9.696], [0.44, 4.038, 12.146], [0.357, 8.279, 10.742], [0.985, 2.749, 5.243], [1.237, 5.369, 5.369], [7.336, 2.095, 10.5], [6.233, 7.219, 5.988], [6.572, 4.59, 5.928], [0.334, 4.105, 5.94], [8.539, 5.148, 13.117], [7.976, 5.338, 15.731], [2.434, 8.09, 20.937], [0.67, 3.157, 22.752], [4.182, 6.976, 21.224], [5.928, 5.57, 20.738], [0.363, 9.602, 18.404], [5.666, 6.607, 16.899], [7.687, 0.35, 22.689], [2.579, 0.905, 14.871], [4.178, 3.161, 22.75], [0.677, 0.348, 22.695], [4.176, 1.725, 21.225], [6.809, 8.895, 15.014], [0.682, 6.974, 21.23], [9.442, 0.502, 18.599], [7.674, 3.159, 22.748], [2.428, 6.594, 16.878], [9.366, 1.153, 16.564], [2.655, 9.022, 17.778], [1.123, 7.856, 14.955], [9.425, 4.309, 22.325], [9.686, 6.968, 17.147], [5.743, 5.561, 18.602], [2.421, 0.313, 20.74], [0.79, 8.206, 16.91], [5.461, 9.163, 17.658], [6.189, 0.235, 18.582], [2.424, 4.308, 22.325], [4.106, 7.936, 16.873], [5.926, 2.841, 20.93], [1.902, 4.428, 15.53], [4.175, 5.6, 22.691], [0.672, 1.723, 21.223], [4.189, 8.408, 22.752], [9.456, 5.656, 18.586], [0.737, 6.573, 19.134], [5.927, 4.31, 22.319], [7.682, 8.409, 22.75], [5.933, 8.093, 20.928], [2.446, 5.508, 18.616], [0.693, 1.55, 19.098], [9.425, 5.569, 20.744], [4.487, 2.684, 17.421], [3.977, 3.751, 15.781], [9.435, 9.561, 22.321], [9.436, 8.091, 20.936], [4.206, 1.277, 19.07], [7.736, 1.568, 19.133], [7.927, 9.633, 18.286], [0.687, 8.406, 22.757], [3.047, 5.522, 14.144], [4.731, 4.384, 13.967], [2.237, 0.337, 18.519], [7.678, 1.725, 21.219], [5.935, 9.558, 22.32], [0.221, 4.941, 14.623], [4.127, 6.802, 19.058], [5.93, 0.316, 20.738], [7.673, 5.602, 22.697], [7.682, 6.976, 21.224], [4.179, 0.35, 22.693], [2.424, 2.837, 20.94], [9.431, 0.316, 20.734], [2.419, 5.565, 20.742], [7.63, 6.48, 18.985], [3.866, 8.626, 15.034], [4.056, 4.221, 18.717], [1.487, 4.218, 17.474], [0.676, 5.598, 22.702], [2.434, 9.559, 22.325], [2.96, 1.362, 16.895], [9.424, 2.843, 20.932], [10.048, 0.428, 13.99], [6.644, 3.587, 14.461], [7.59, 8.011, 16.657], [4.527, 7.991, 12.311], [7.86, 3.091, 16.47], [2.358, 7.572, 13.453], [4.505, 0.974, 14.462], [6.054, 1.469, 17.008], [9.121, 3.876, 17.9], [4.42, 3.78, 12.107], [1.797, 2.644, 14.643], [5.36, 9.769, 13.604]]}, "structure_after_r2SCAN": {"cell_angstrom": [10.5, 10.5, 28.0], "elements": "Si O Si O O O O O O Si O O Si O O O Si O O O Si O O O Si O O O O O Si O Si Si Si Si Si Si O O O O O Si Si O O O Si O O Si O Si Si O O Si O Si O O O O Si O O O O O Si O O O O Hf O O O O Hf O O Hf O Hf Hf O O O O O Hf O Hf O Hf O Hf Hf Hf O Hf O Hf O Hf O Hf O O Hf O O Hf O Hf O O O O O O Hf Hf Hf Hf O O O O Hf O O O O O O O O O Hf O O O O Ce O Ce Ce O O O O O Ce", "tags": "110101100111101110000000111110101111000111001001001010011001101110010001122221121222121211112112111212122211222112112211121112211222222211112212111111111111", "positions_angstrom": [[10.096, 4.144, 13.416], [9.743, 8.839, 15.825], [9.562, 9.841, 6.53], [0.743, 7.27, 11.969], [8.583, 8.67, 5.922], [10.032, 1.698, 11.526], [2.058, 1.541, 11.73], [3.155, 3.699, 8.085], [9.185, 4.072, 5.825], [5.361, 7.376, 10.806], [3.109, 9.993, 10.372], [0.661, 9.757, 11.164], [7.941, 8.513, 9.67], [2.905, 9.26, 7.818], [5.784, 0.041, 11.569], [5.478, 3.518, 9.568], [3.035, 8.738, 9.336], [1.441, 1.63, 7.521], [7.373, 2.01, 6.005], [2.531, 6.176, 7.535], [7.741, 3.559, 6.456], [5.068, 5.57, 7.815], [2.299, 7.861, 5.594], [6.284, 1.317, 8.276], [2.101, -0.077, 11.564], [1.189, 2.979, 9.784], [9.472, 8.005, 9.956], [6.201, 5.776, 13.756], [6.531, 3.627, 17.462], [8.574, 0.166, 7.547], [9.394, 1.298, 12.947], [7.752, 3.458, 8.112], [7.217, 0.584, 11.112], [6.738, 2.639, 9.115], [4.816, 4.498, 10.663], [10.281, -0.209, 15.418], [7.122, 0.737, 7.02], [2.515, 6.272, 5.917], [0.587, 4.054, 7.54], [2.591, 9.901, 13.034], [1.358, 10.13, 15.778], [3.491, 5.219, 9.993], [2.121, 0.061, 5.617], [1.067, 1.28, 5.952], [7.549, 4.989, 14.181], [4.037, 5.784, 5.44], [10.129, 0.573, 5.617], [1.676, 7.904, 9.654], [3.575, 5.255, 8.369], [0.416, 9.106, 7.042], [9.447, 2.657, 13.876], [7.108, 8.424, 6.621], [5.734, 5.799, 10.866], [5.492, 5.781, 6.254], [1.964, 9.177, 6.492], [7.957, 0.657, 12.605], [7.958, 10.096, 10.055], [1.657, 3.068, 8.257], [7.347, 8.009, 8.18], [0.882, 2.57, 11.285], [6.864, 7.964, 10.744], [6.373, 9.893, 6.462], [4.398, 7.852, 9.549], [0.632, 3.9, 12.181], [0.432, 8.19, 10.686], [0.985, 2.749, 5.243], [1.237, 5.369, 5.369], [7.379, 2.083, 10.492], [6.233, 7.219, 5.988], [6.572, 4.59, 5.928], [0.334, 4.105, 5.94], [8.748, 4.989, 13.063], [8.16, 5.279, 15.637], [2.716, 7.766, 20.777], [0.952, 2.833, 22.592], [4.464, 6.653, 21.064], [6.21, 5.246, 20.578], [0.643, 9.318, 18.27], [5.892, 6.316, 16.744], [7.969, 0.026, 22.529], [2.778, 0.737, 14.749], [4.46, 2.837, 22.59], [0.959, 0.024, 22.535], [4.458, 1.402, 21.066], [7.11, 8.637, 14.832], [0.964, 6.65, 21.07], [9.695, 0.192, 18.451], [7.956, 2.836, 22.588], [2.699, 6.283, 16.726], [9.572, 0.873, 16.433], [2.918, 8.748, 17.594], [1.383, 7.607, 14.859], [9.707, 3.985, 22.165], [9.944, 6.695, 17.035], [6.018, 5.274, 18.437], [2.703, -0.011, 20.58], [1.042, 7.914, 16.8], [5.728, 8.888, 17.439], [6.461, -0.069, 18.411], [2.706, 3.985, 22.166], [4.36, 7.66, 16.683], [6.208, 2.517, 20.77], [2.126, 4.25, 15.452], [4.457, 5.276, 22.532], [0.954, 1.399, 21.063], [4.471, 8.085, 22.592], [9.74, 5.35, 18.434], [1.017, 6.293, 18.978], [6.209, 3.986, 22.16], [7.964, 8.085, 22.59], [6.215, 7.769, 20.769], [2.728, 5.222, 18.483], [0.956, 1.248, 18.941], [9.707, 5.245, 20.585], [4.753, 2.402, 17.27], [4.197, 3.521, 15.668], [9.717, 9.238, 22.161], [9.718, 7.767, 20.777], [4.497, 0.979, 18.904], [8.004, 1.272, 18.969], [8.188, 9.322, 18.141], [0.969, 8.082, 22.598], [3.247, 5.361, 14.06], [4.923, 4.249, 13.889], [2.501, 0.051, 18.369], [7.96, 1.401, 21.059], [6.217, 9.235, 22.16], [0.388, 4.754, 14.655], [4.404, 6.511, 18.908], [6.212, -0.007, 20.578], [7.955, 5.278, 22.537], [7.964, 6.652, 21.065], [4.461, 0.026, 22.534], [2.706, 2.513, 20.78], [9.713, -0.008, 20.574], [2.701, 5.241, 20.582], [7.908, 6.157, 18.824], [4.123, 8.37, 14.856], [4.337, 3.926, 18.571], [1.711, 3.95, 17.386], [0.958, 5.274, 22.542], [2.716, 9.235, 22.166], [3.2, 1.113, 16.764], [9.706, 2.52, 20.772], [10.164, 0.208, 13.863], [6.859, 3.466, 14.382], [7.863, 7.683, 16.461], [4.596, 7.838, 12.161], [8.099, 2.801, 16.292], [2.51, 7.379, 13.264], [4.702, 0.735, 14.351], [6.336, 1.192, 16.843], [9.381, 3.601, 17.674], [4.542, 3.722, 12.036], [1.991, 2.474, 14.538], [5.59, 9.528, 13.51]]}, "run_times": ["melt and quench of 2 cells with the learned potential PET-MAD, 64 runs (156 atoms): 2,606 to 5,207 s each on 4 vCPUs (AMD EPYC, Intel Xeon).", "r²SCAN relaxation, 128 runs (156 atoms): 310 to 4,120 s each on 16 vCPUs (AMD EPYC, Intel Xeon).", "HSE06 single point, 4 runs (156 atoms): 414 to 1,351 s each on 16 vCPUs (AMD EPYC)."]}